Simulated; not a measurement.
{"formula": "CsCaCl3", "space_group": "Pm-3m", "property": "an insulator's gap by GW with its levels iterated, and r²SCAN's screening held", "method": {"name": "evGW₀, starting from the crystal as relaxed in r²SCAN+rVV10", "program": "VASP 6.6.1; our DFT code", "as_run": ["evGW₀, by VASP on top of our DFT code's G₀W₀, on the structure that r²SCAN+rVV10 relaxed in our DFT code, without spin–orbit coupling or phonons. The levels in G are iterated, while the orbitals and the screening stay r²SCAN's."], "by_quantity": ["band gap, least direct gap: evGW₀"], "in_general": "The quasiparticle levels are put back into the Green's function until they reproduce themselves, while the orbitals and the screening stay r²SCAN's. That suits s and p semiconductors, and fails where r²SCAN's bands are poor. Spin–orbit coupling and phonons are left out. On nine simple solids it missed measured gaps, with phonons' effect removed, by 0.1 eV on average and 0.4 at worst. Our DFT code calculates the first step and VASP the further cycles. Our own scripts extrapolate the first step in plane waves and k-points, add the cycles' change, and interpolate onto denser bands."}, "notes": ["evGW₀, by VASP on top of our DFT code's G₀W₀, on the structure that r²SCAN+rVV10 relaxed in our DFT code, without spin–orbit coupling or phonons. The levels in G are iterated, while the orbitals and the screening stay r²SCAN's."], "values": {"band_gap_by_evGW₀_in_eV": 8.88, "least_direct_gap_by_evGW₀_in_eV": 9.09}, "structure": {"cell": {"a": 5.367}, "sites": [["Cs", "1a", 0, 0, 0], ["Ca", "1b", 0.5, 0.5, 0.5], ["Cl", "3c", 0, 0.5, 0.5]], "relaxed_in": "r²SCAN+rVV10", "starting_structure": "the ideal cubic perovskite, at the Materials Project's calculated volume"}, "notes_on_the_results": {"notes": ["Band gap by evGW₀: 8.88 eV, indirect, from R to Γ. The least direct gap is 9.09 eV, at Γ.", "Between the two edge states r²SCAN gives a gap of 6.28 eV, one step of GW from it gives 8.54 and evGW₀ gives 8.88.", "One step keeps only the share Z of the correction, 0.81 at the top and 0.87 at the bottom, and iterating the levels restores part of the rest.", "Convergence: the first step is our DFT code's, extrapolated in its k-mesh and basis, with a remainder that is fitted to higher cutoffs in small cells. What the cycles add to it is VASP's, on 16 k-points with the screening cut off at 100 eV. The numerical error is about ±0.08 eV, its largest part from the first step's extrapolations."], "on_the_method": {"caveats": ["The numerical error is about ±0.08 eV, its largest part from the first step's extrapolations."], "uncertainty_of_the_calculation": {"band gap": "0.08 eV"}}}, "run_times": {"this_calculation": ["Our DFT code, G₀W₀@r²SCAN quasiparticle energies with their ground state, 5 runs (5 atoms): from 12 s (2 k-points, 371 bands, 100 eV screening cutoff) to 28 s (2 k-points, 1,491 bands, 260 eV screening cutoff) on 4 vCPUs (AMD EPYC), summing to 1.7 min.", "Our DFT code, G₀W₀@r²SCAN quasiparticle energies with their ground state (5 atoms, 2 k-points, 2,828 bands, 400 eV screening cutoff): 18 s on 16 vCPUs (AMD EPYC).", "Our DFT code, r²SCAN+rVV10 single point with band energies (5 atoms, 54 k-points, bands at 3 k-points): 7 s on 4 vCPUs (AMD EPYC)."]}}